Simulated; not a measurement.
{"material": "amorphous SiO₂", "defect": "Eu in place of Si", "method": "These results are calculated by density functional theory, in the hybrid HSE06 unless a key names another functional. The film is modelled by 6 periodic cells, with no surface, which were chosen from 12 for a low energy, a wide gap and few dangling bonds. First the learned potential PET-MAD-S 1.6 quenched them from the melt at about 80 K/ps, with springs to keep hot anions from pairing. r²SCAN then aged each by keeping whichever of over 100 local disturbances lowered it, and r²SCAN+rVV10 relaxed it to zero stress. Plain r²SCAN then relaxed its atoms once more. Each site is a random Si atom of a cell. The film only relaxes about the defect, and isn't melted or annealed with it, so an impurity that was there during growth may be bonded otherwise. Our plane-wave PAW DFT code relaxed each charge at fixed volume and spin, first in r²SCAN (500 eV) from distorted starts and from the neighbouring charges' structures, and then in HSE06 (450 eV) from the best of those, at the k-point (¼, ¼, ¼), with Γ too for the band edges. Spin–orbit coupling and zero-point motion are left out. Charged cells have Kumagai and Oba's correction, and vertical levels that of Gake et al., both in our own code, with the film's dielectric constants from perturbation theory in r²SCAN, at Γ in one to three of its cells.", "known_error": "In our tests, mostly on vacancies, H and main-group guests in oxides and nitrides, a site's thermodynamic level in HSE06 moved by 0.05 eV in VASP at the same structures (root mean square), by 0.2 in a cell four times as large, and by 0.2 with 60% more starts, which moved a mean of six sites by 0.1. Most hardly moved, and a few by 1 eV or more. Those starts moved HSE06's vertical levels by 0.4 eV, and formation energies in both HSE06 and r²SCAN by 0.2, apart from two sites in Si₃N₄. Where we compared them, HSE06's gaps of such cells lay from about 1.5 eV under measured ones (SiO₂ and AlN) to about 1 over (Nb₂O₅), so whether a level near an edge is in a real film's gap isn't settled.", "check_against_measurements": "In HSE06, eleven vertical levels in amorphous oxides were 0.9 eV from measured absorption, photoemission and detrapping energies (root mean square), which misses our bar of 0.6, though an absorption also has the attraction that these leave out. The error in a change was 1.2 eV, against 2.1 for predicting none. HSE06's thermodynamic levels in two silicate glasses failed against redox potentials in melts: under 80% of pairs were in order, and changes were worse than predicting none. A melt compensates each charge and these cells don't, and the errors follow the defect's charge, by about 1 eV for each unit.", "warnings": ["Where a relaxed state has an unpaired hole on the film's anions, its spin was only tried parallel to the 4f shell's.", "Some of these results are doubtful; see the notes after them."], "definitions": "A level is the Fermi level at which two relaxed charges are equal in energy, whatever barrier lies between them. A vertical level keeps the atoms of its first charge, and has no attraction between electron and hole. Each method's edges are its own highest filled and lowest empty levels of the same cell with nothing added. They can be tail states, and they and the film's own traps can lie on the miscoordinated atoms that a fast quench leaves. U is the level at which a charge gains an electron less that at which it loses one. It is given only at sites where every carrier is on or beside the defect, and the spin on the Eu changes in both steps with no bond between anions made or broken, so its mean needn't be the difference of the mean levels. A carrier counts as spread if under about half of it lies in a sphere of 15 atoms' volume. So small a cell can't hold a shallow, hydrogen-like state. A state with no unpaired electron is spin-restricted. Each method has its own state of each charge, which is the lowest that it found, except that one with a spread carrier has to be 0.7 eV lower to count, and one with a carrier trapped elsewhere 0.5 eV. Charges that weren't tried can be lower, as the film itself can trap further carriers. A bond is any contact within 0.45 Å of the covalent radii's sum that no third atom bridges at over 80°. Formation energies have the Fermi level at the method's own valence edge, and exchange atoms with distorted bcc Eu and Si. They leave out what the glass itself gained, where undoing the defect shows a gain. If the Eu held all the change, its formal valence would be the charge plus 4. An atom's spin or share is that in its Voronoi cell.", "charges_tried": ["0", "−1", "−2"], "site": "1 of 6", "place_angstrom": [5.08, 9.95, 10.34], "bonds_of_the_Si_that_was_there_in_r2scan": "O at 1.59, O at 1.61, O at 1.62, O at 1.63 Å", "the_host_cells_atoms_by_number_of_bonds_in_r2scan": {"O": {"2": 72}, "Si": {"4": 36}}, "structure_before_relaxing_made_from_the_r2scan_host": {"lattice_angstrom": [[11.376, -0.183, 0.083], [-0.183, 11.779, 0.377], [0.083, 0.377, 11.96]], "positions_angstrom": {"O1": [1.97, 9.82, 11.91], "O2": [2.3, 9.64, 4.19], "O3": [10.48, 2.21, 10.49], "O4": [1.3, 4.61, 3.98], "O5": [5.87, 3.27, 6.01], "O6": [4.55, 8.43, 3.78], "O7": [4.61, 11.02, 4.01], "O8": [11.03, 9.3, 10.87], "O9": [1.16, 7.24, 3.78], "O10": [1.61, 10.75, 9.49], "O11": [3.93, 6.27, 11.7], "O12": [4.97, 10.13, 6.44], "O13": [10.45, 5.49, 7.13], "O14": [9.49, 6.19, 12.12], "O15": [6.29, 6.56, 4.25], "O16": [8.74, 8.62, 4.32], "O17": [3.85, 6.69, 9.14], "O18": [0.23, 9.35, 2.57], "O19": [5.28, 1.68, 1.22], "O20": [6.49, 10.69, 10.13], "O21": [9.2, 9.83, 6.56], "O22": [8.81, 4.47, 2.39], "O23": [4.32, 10.02, 8.95], "O24": [0.41, 2.1, 4.07], "O25": [6.4, 5.69, 6.76], "O26": [2.71, 11.08, 7.15], "O27": [5.01, 6.68, 1.91], "O28": [6.47, 3.86, 8.61], "O29": [10.86, 10.85, 0.69], "O30": [0.01, 9.15, 5.22], "O31": [6.12, 5.9, 10.27], "O32": [1.33, 6.48, 8.06], "O33": [1.57, 1.25, 7.79], "O34": [4.58, 4.18, 1.63], "O35": [8.68, 10.7, 11.4], "O36": [2.53, 0.57, 12.23], "O37": [7.26, 2.81, 3.79], "O38": [0.4, 1.68, 1.44], "O39": [8.39, 0.94, 9.36], "O40": [8.34, 3.88, 6.79], "O41": [9.13, 7.06, 2.36], "O42": [0.98, 3.34, 6.29], "O43": [11.14, 4.56, 11.08], "O44": [3.51, 9.99, 1.9], "O45": [5.22, 8.38, 10.73], "O46": [10.27, 3.97, 5.01], "O47": [10.62, 11.44, 3.35], "O48": [2.98, 8.46, 7.41], "O49": [6.85, 8.41, 2.46], "O50": [8.49, 4.7, 10.19], "O51": [8.59, 6.02, 5.35], "O52": [1.84, 8.19, 9.87], "O53": [10.85, 8.11, 7.69], "O54": [10.34, 6.46, 9.56], "O55": [6.0, 0.86, 5.24], "O56": [10.48, 1.89, 7.87], "O57": [2.49, 5.82, 1.98], "O58": [6.36, 3.37, 11.1], "O59": [7.77, 2.43, 1.17], "O60": [2.82, 2.29, 1.79], "O61": [9.56, 1.97, 2.91], "O62": [0.11, 10.85, 7.28], "O63": [9.08, 9.69, 2.03], "O64": [10.58, 11.65, 9.97], "O65": [0.95, 3.55, 8.92], "O66": [7.04, 0.82, 11.59], "O67": [11.23, 5.51, 2.11], "O68": [4.67, 2.54, 3.69], "O69": [4.29, 10.86, 11.42], "O70": [7.08, 10.49, 5.05], "O71": [1.66, 2.88, 11.32], "O72": [7.17, 8.11, 6.27], "Si73": [8.43, 8.43, 2.76], "Si74": [10.99, 1.27, 2.9], "Si75": [2.52, 7.44, 8.6], "Si76": [9.83, 5.47, 10.72], "Si77": [10.29, 10.69, 11.25], "Si78": [1.83, 1.63, 0.7], "Si79": [6.75, 4.14, 7.05], "Si80": [5.96, 2.37, 4.67], "Si81": [9.43, 4.84, 6.08], "Si82": [3.73, 9.78, 3.46], "Si83": [5.6, 11.08, 5.29], "Si84": [8.33, 2.94, 2.59], "Si85": [7.11, 6.62, 5.65], "Si86": [11.09, 6.58, 8.14], "Si87": [2.96, 10.51, 0.49], "Si88": [1.41, 11.43, 8.04], "Si89": [4.35, 2.66, 2.11], "Si90": [10.75, 9.39, 6.72], "Si91": [0.4, 3.38, 10.44], "Si92": [3.75, 9.9, 7.46], "Si93": [4.8, 6.82, 10.46], "Si94": [0.4, 3.55, 4.8], "Si95": [1.25, 9.54, 10.5], "Si96": [0.92, 8.83, 3.95], "Si97": [9.98, 1.26, 9.28], "Si98": [6.57, 1.88, 0.26], "Si99": [9.66, 5.68, 1.75], "Si100": [1.19, 5.85, 2.94], "Si101": [0.66, 2.57, 7.66], "Si102": [8.03, 9.31, 5.59], "Si103": [5.67, 7.51, 3.1], "Si104": [7.53, 11.69, 10.82], "Si105": [10.56, 10.31, 2.19], "Si106": [3.94, 5.63, 1.33], "Si107": [6.88, 4.48, 10.05], "Eu108": [5.08, 9.95, 10.34]}}, "gap_in_hse06_ev": 7.56, "gap_in_r2scan_ev": 6.42, "levels": [{"charges": "0/−1", "above_valence_edge_in_hse06_ev": 2.06, "below_conduction_edge_in_hse06_ev": 5.51, "above_valence_edge_in_r2scan_ev": 1.35, "notes_on_hse06": ["Here the spin changes on the atoms beside the Eu, and hardly on the Eu itself."]}, {"charges": "−1/−2", "above_valence_edge_in_hse06_ev": 7.39, "below_conduction_edge_in_hse06_ev": 0.17, "above_valence_edge_in_r2scan_ev": 6.16}], "vertical_levels": [{"from_charge": "0", "to_charge": "−1", "above_valence_edge_in_hse06_ev": 4.24, "below_conduction_edge_in_hse06_ev": 3.32}, {"from_charge": "−1", "to_charge": "0", "above_valence_edge_in_hse06_ev": 1.06, "below_conduction_edge_in_hse06_ev": 6.5}, {"from_charge": "−1", "to_charge": "−2", "above_valence_edge_in_hse06_ev": 8.39, "below_conduction_edge_in_hse06_ev": -0.83, "notes_on_hse06": ["Here it lies within the conduction band."]}, {"from_charge": "−2", "to_charge": "−1", "above_valence_edge_in_hse06_ev": 6.03, "below_conduction_edge_in_hse06_ev": 1.53}], "states_in_hse06": [{"charge": "0", "unpaired_electrons": 7, "carriers": "on or beside the defect", "lowest_of_the_charges_tried_at_fermi_levels": "below 2.06 eV", "formation_energy_in_r2scan_ev": 4.15, "bonds_of_the_added_Eu": "O at 2.09, O at 2.11, O at 2.17, O at 2.38 Å", "atoms_with_most_spin": [{"atom": "Eu108", "spin": 6.0}, {"atom": "O23", "spin": 0.85, "from_the_added_atom_angstrom": 2.4, "bonds": "Si at 1.66, Eu at 2.38 Å"}], "other_minima": [{"uncorrected_energy_over_this_in_hse06_ev": 0.07, "unpaired_electrons": 7}, {"uncorrected_energy_over_this_in_hse06_ev": 0.28, "unpaired_electrons": 7}], "unpaired_electrons_tried_in_either_method": [7], "starts": {"HSE06": 4, "r²SCAN": 9}, "largest_force_ev_per_angstrom": 0.024, "relaxed_positions_of_atoms_that_moved_over_0.15_angstrom": {"O1": [2.0, 10.11, 11.91], "O2": [2.37, 9.23, 4.26], "O3": [10.87, 2.35, 10.58], "O6": [4.6, 8.79, 2.99], "O7": [4.39, 10.96, 4.35], "O9": [0.91, 7.12, 3.69], "O11": [3.96, 5.69, 11.79], "O12": [5.13, 10.06, 6.7], "O13": [10.26, 5.81, 7.03], "O14": [9.45, 6.02, 12.07], "O15": [6.09, 6.93, 4.26], "O16": [8.66, 8.5, 4.23], "O17": [3.47, 6.29, 9.31], "O20": [6.63, 11.2, 9.76], "O21": [9.19, 9.99, 6.32], "O23": [4.41, 10.03, 9.21], "O25": [6.31, 5.65, 6.61], "O26": [2.81, 10.95, 7.17], "O31": [6.0, 5.72, 10.12], "O32": [1.08, 6.7, 8.15], "O33": [1.75, 1.24, 7.69], "O34": [4.6, 4.12, 2.06], "O35": [8.67, 10.84, 11.26], "O36": [2.29, 0.93, 11.97], "O38": [0.34, 1.9, 1.49], "O39": [8.64, 1.4, 9.48], "O41": [9.34, 7.04, 2.24], "O42": [1.15, 3.41, 6.29], "O43": [11.21, 4.83, 10.61], "O44": [2.87, 10.71, 2.22], "O45": [4.88, 7.96, 10.81], "O48": [3.14, 8.39, 7.77], "O49": [6.98, 8.25, 2.14], "O51": [8.43, 5.93, 5.12], "O52": [1.82, 8.2, 10.11], "O53": [10.7, 8.38, 7.72], "O54": [9.99, 6.7, 9.48], "O55": [6.17, 0.73, 5.33], "O56": [10.74, 2.08, 7.96], "O62": [0.17, 10.98, 7.09], "O64": [10.66, 11.78, 10.01], "O65": [1.38, 3.53, 8.94], "O67": [11.27, 5.3, 1.97], "O68": [4.67, 2.2, 3.78], "O69": [4.36, 11.23, 12.0], "O70": [6.93, 10.27, 4.92], "O71": [1.73, 3.45, 11.57], "O72": [7.33, 8.04, 6.33], "Si73": [8.52, 8.34, 2.64], "Si75": [2.39, 7.38, 8.83], "Si76": [9.74, 5.53, 10.56], "Si78": [1.77, 1.92, 0.74], "Si80": [5.99, 2.21, 4.71], "Si82": [3.56, 9.93, 3.44], "Si83": [5.58, 10.98, 5.44], "Si86": [10.86, 6.83, 8.12], "Si87": [2.81, 10.92, 0.62], "Si89": [4.36, 2.55, 2.24], "Si90": [10.72, 9.53, 6.61], "Si91": [0.66, 3.65, 10.39], "Si92": [3.86, 9.84, 7.66], "Si93": [4.59, 6.43, 10.5], "Si97": [10.24, 1.48, 9.37], "Si101": [0.94, 2.63, 7.67], "Si103": [5.67, 7.61, 2.86], "Si104": [7.65, 12.01, 10.63], "Si106": [3.97, 5.46, 1.42], "Si107": [6.85, 4.37, 9.95], "Eu108": [5.71, 9.86, 11.2]}}, {"charge": "−1", "unpaired_electrons": 6, "carriers": "on or beside the defect", "lowest_of_the_charges_tried_at_fermi_levels": "above 2.06 eV and below 7.39 eV", "formation_energy_in_r2scan_ev": 5.5, "correction_included_in_hse06_ev": 0.24, "bonds_of_the_added_Eu": "O at 2.09, O at 2.13, O at 2.16, O at 2.19, O at 2.88 Å", "atoms_with_most_spin": [{"atom": "Eu108", "spin": 6.0}], "unpaired_electrons_tried_in_either_method": [6], "starts": {"HSE06": 1, "r²SCAN": 15}, "largest_force_ev_per_angstrom": 0.019, "relaxed_positions_of_atoms_that_moved_over_0.15_angstrom": {"O1": [2.32, 10.25, 11.49], "O2": [2.35, 9.32, 4.23], "O3": [10.88, 2.38, 10.71], "O5": [5.95, 3.01, 6.05], "O6": [4.49, 8.65, 2.96], "O7": [4.44, 11.01, 3.97], "O8": [11.22, 9.39, 10.99], "O9": [0.98, 7.11, 3.79], "O10": [1.36, 10.6, 9.05], "O11": [3.82, 5.8, 11.7], "O12": [4.87, 9.98, 6.31], "O13": [10.19, 5.92, 6.97], "O14": [9.53, 5.96, 12.07], "O15": [5.97, 6.8, 4.22], "O16": [8.66, 8.36, 4.27], "O17": [3.54, 6.33, 9.16], "O19": [5.39, 1.65, 1.33], "O20": [6.8, 11.08, 9.87], "O21": [9.04, 9.87, 6.34], "O23": [4.05, 10.41, 8.75], "O24": [0.33, 2.12, 4.26], "O25": [6.23, 5.52, 6.59], "O26": [2.46, 10.82, 6.72], "O27": [5.1, 6.51, 1.72], "O28": [6.49, 3.68, 8.53], "O29": [10.93, 10.87, 0.84], "O31": [5.94, 5.58, 10.17], "O32": [1.04, 6.67, 8.11], "O33": [1.73, 1.21, 7.51], "O34": [4.56, 4.08, 1.86], "O35": [8.85, 10.73, 11.4], "O36": [2.17, 0.97, 11.95], "O38": [0.34, 1.94, 1.59], "O39": [8.71, 1.27, 9.67], "O41": [9.34, 7.07, 2.16], "O42": [1.06, 3.49, 6.38], "O43": [11.23, 4.84, 10.5], "O44": [2.76, 10.52, 2.02], "O45": [5.02, 7.95, 10.7], "O46": [10.34, 4.11, 5.08], "O48": [3.03, 8.33, 7.48], "O49": [6.97, 8.22, 2.22], "O51": [8.32, 5.85, 5.09], "O53": [10.7, 8.43, 7.78], "O54": [9.95, 6.68, 9.46], "O55": [6.15, 0.65, 5.13], "O56": [10.74, 2.05, 8.1], "O58": [6.4, 3.15, 11.05], "O60": [2.86, 2.15, 1.92], "O62": [-0.12, 11.12, 6.97], "O64": [10.82, 11.8, 10.18], "O65": [1.45, 3.4, 9.02], "O66": [7.28, 0.75, 11.78], "O67": [11.31, 5.35, 2.02], "O68": [4.66, 2.34, 3.8], "O69": [4.42, 11.63, 11.99], "O70": [6.89, 10.16, 4.78], "O71": [1.72, 3.53, 11.67], "O72": [7.16, 7.95, 6.28], "Si76": [9.75, 5.5, 10.54], "Si77": [10.44, 10.76, 11.36], "Si78": [1.74, 1.94, 0.79], "Si80": [6.01, 2.19, 4.68], "Si81": [9.33, 4.97, 6.0], "Si82": [3.51, 9.89, 3.27], "Si83": [5.51, 10.92, 5.18], "Si85": [6.9, 6.54, 5.53], "Si86": [10.84, 6.86, 8.12], "Si87": [2.85, 11.06, 0.49], "Si88": [1.32, 11.41, 7.67], "Si89": [4.38, 2.54, 2.22], "Si90": [10.6, 9.54, 6.62], "Si91": [0.68, 3.65, 10.44], "Si92": [3.63, 9.86, 7.35], "Si93": [4.6, 6.46, 10.42], "Si95": [1.37, 9.66, 10.34], "Si97": [10.29, 1.45, 9.54], "Si101": [0.93, 2.59, 7.71], "Si102": [7.91, 9.13, 5.46], "Si103": [5.63, 7.54, 2.81], "Si104": [7.77, 11.83, 10.84], "Si106": [3.94, 5.47, 1.33], "Si107": [6.85, 4.27, 9.99], "Eu108": [5.05, 10.1, 10.56]}}, {"charge": "−2", "unpaired_electrons": 7, "carriers": "on or beside the defect", "lowest_of_the_charges_tried_at_fermi_levels": "above 7.39 eV", "formation_energy_in_r2scan_ev": 11.67, "correction_included_in_hse06_ev": 1.39, "bonds_of_the_added_Eu": "O at 2.23, O at 2.29, O at 2.32, O at 2.33 Å", "atoms_with_most_spin": [{"atom": "Eu108", "spin": 6.92}], "unpaired_electrons_tried_in_either_method": [7], "starts": {"HSE06": 1, "r²SCAN": 10}, "largest_force_ev_per_angstrom": 0.026, "relaxed_positions_of_atoms_that_moved_over_0.15_angstrom": {"O1": [2.17, 10.26, 11.62], "O2": [2.34, 9.39, 4.18], "O3": [11.05, 2.36, 10.73], "O5": [5.97, 3.01, 6.06], "O6": [4.51, 8.64, 3.03], "O8": [11.14, 9.43, 10.92], "O9": [1.0, 7.17, 3.69], "O10": [1.37, 10.7, 9.11], "O11": [3.95, 5.64, 11.73], "O12": [4.93, 9.98, 6.42], "O13": [10.23, 5.9, 7.0], "O14": [9.57, 5.99, 12.06], "O15": [6.0, 6.79, 4.28], "O16": [8.68, 8.35, 4.3], "O17": [3.55, 6.37, 9.25], "O19": [5.4, 1.68, 1.35], "O20": [6.86, 11.4, 9.51], "O21": [9.11, 9.87, 6.35], "O23": [4.03, 10.23, 8.92], "O24": [0.38, 2.14, 4.26], "O25": [6.29, 5.51, 6.64], "O26": [2.56, 10.84, 6.8], "O27": [5.09, 6.48, 1.8], "O28": [6.56, 3.64, 8.56], "O31": [5.99, 5.62, 10.08], "O32": [1.1, 6.63, 8.13], "O33": [1.75, 1.25, 7.5], "O34": [4.54, 4.08, 2.02], "O35": [8.73, 10.8, 11.25], "O36": [1.98, 0.95, 12.07], "O38": [0.31, 2.12, 1.61], "O39": [8.77, 1.53, 9.76], "O41": [9.35, 7.06, 2.19], "O42": [1.13, 3.53, 6.38], "O43": [11.28, 4.84, 10.51], "O44": [2.95, 10.58, 1.98], "O45": [5.03, 7.9, 10.93], "O46": [10.39, 4.12, 5.09], "O47": [10.71, 11.57, 3.34], "O48": [3.03, 8.31, 7.47], "O49": [6.98, 8.19, 2.26], "O51": [8.35, 5.84, 5.12], "O53": [10.8, 8.41, 7.73], "O54": [10.01, 6.71, 9.46], "O55": [6.21, 0.64, 5.18], "O56": [10.8, 2.17, 8.11], "O60": [2.85, 2.14, 1.95], "O61": [9.5, 1.99, 3.13], "O62": [-0.02, 11.11, 6.95], "O63": [9.08, 9.73, 2.19], "O64": [10.74, 11.83, 10.08], "O65": [1.55, 3.46, 9.01], "O66": [7.17, 0.76, 11.64], "O67": [11.28, 5.31, 2.04], "O68": [4.65, 2.25, 3.85], "O69": [4.24, 11.94, 11.79], "O70": [6.92, 10.15, 4.85], "O71": [1.81, 3.56, 11.68], "O72": [7.23, 7.93, 6.34], "Si74": [10.98, 1.4, 3.03], "Si76": [9.8, 5.52, 10.54], "Si78": [1.72, 1.98, 0.82], "Si80": [6.02, 2.16, 4.7], "Si82": [3.57, 9.92, 3.27], "Si83": [5.55, 10.9, 5.27], "Si85": [6.94, 6.53, 5.57], "Si86": [10.91, 6.85, 8.12], "Si87": [2.81, 11.14, 0.44], "Si88": [1.38, 11.43, 7.71], "Si89": [4.37, 2.51, 2.28], "Si90": [10.67, 9.54, 6.59], "Si91": [0.79, 3.69, 10.44], "Si93": [4.65, 6.47, 10.49], "Si94": [0.48, 3.63, 4.9], "Si95": [1.34, 9.71, 10.37], "Si97": [10.34, 1.54, 9.54], "Si101": [1.0, 2.65, 7.72], "Si102": [7.96, 9.13, 5.51], "Si103": [5.64, 7.52, 2.87], "Si104": [7.73, 11.99, 10.64], "Si106": [3.97, 5.42, 1.36], "Si107": [6.89, 4.31, 10.0], "Eu108": [5.33, 10.16, 10.74]}}], "notes_on_the_results": {"warnings": ["HSE06 often shares a hole between two O in silica, as at five of our six sites of Al there, where spin resonance finds it on one."]}}